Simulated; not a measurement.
{"formula": "Ta7Ru6B8", "space_group": "P6/m", "property": "plasma frequency and Fermi velocity", "method": {"name": "r²SCAN", "program": "The DFT code and BoltzTraP2 26.3.1", "known_error": "In our tests on 28 metals, its plasma frequencies missed the measured ones by 13% in the median and were mostly too high, most of all in the magnets Fe and FeSn, at 1.7 and 2.6 times the measured."}, "notes": ["BoltzTraP2 interpolated the bands from 748 irreducible k-points. The sums over the Fermi surface are at 300 K, without spin–orbit coupling. The plasma frequency is Drude's, unscreened. All electrons are taken to have one mean free path λ, which isn't calculated. Correlations that make electrons heavier are left out."], "structure": {"cell": {"a": 9.525, "c": 3.103}, "sites": [["Ta", "1a", 0, 0, 0], ["Ta", "6j", 0.0866, 0.3626, 0], ["Ru", "6k", 0.1535, 0.6397, 0.5], ["B", "2c", "1/3", "2/3", 0], ["B", "6k", 0.0653, 0.8464, 0.5]], "relaxed_in": "r²SCAN", "starting_structure": "a calculated one from the Materials Project"}, "values": {"plasma_frequency_eV": 2.38, "rms_fermi_velocity_1e5_m_per_s": 2.35, "resistivity_times_mean_free_path_1e-16_ohm_m2": 24.4, "lowest_plasma_frequency_eV": 1.66, "highest_plasma_frequency_eV": 3.4, "resistivity_times_mean_free_path_along_best_axis_1e-16_ohm_m2": 13.6, "resistivity_times_mean_free_path_along_worst_axis_1e-16_ohm_m2": 40.3}, "ground_state": {"method": "r²SCAN", "program": "dft", "energy_above_hull_meV_per_atom": 0, "magnetic_order": "none"}, "notes_on_the_results": {"notes": ["The plasma frequency is 1.66 eV in the ab plane and 3.40 along c, with a root mean square of 2.38.", "The resistivity times λ is 40.3 × 10⁻¹⁶ Ω m² in the ab plane and 13.6 along c, with a harmonic mean of 24.4."]}, "run_times": {"this_property": ["r²SCAN single point with band energies, 7 runs (21 atoms, 208 k-points): from 8 s (bands at 40 k-points) to 39 s (bands at 748 k-points) on 16 vCPUs (AMD EPYC), summing to 2.4 min.", "BoltzTraP2, band interpolation and Boltzmann transport, 4 runs (21 atoms): from 3 s (8 bands, 40 irreducible k-points) to 6 s (9 bands, 748 irreducible k-points) on 4 vCPUs (AMD EPYC), summing to 16 s.", "Together these used 40 vCPU-minutes."]}}